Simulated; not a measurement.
{"material": "amorphous Ti₀.₈Ga₀.₂O₁.₉ on GaN", "family": "amorphous insulators on GaN and silicon carbide", "design": {"channel": "GaN", "host": "Ti", "guest": "Ga", "share": 0.2, "nitrogen": 0}, "what": "one periodic stack of amorphous Ti₀.₈Ga₀.₂O₁.₉ and GaN(0001), with two interfaces", "formula": "Ga128Ti32H18N120O85", "method": "Quenched from the melt with the learned potential PET-MAD, and partly relaxed in r²SCAN with the channel's inner planes held. The barriers use this stack's line-up, HSE06 edges for the channel, and dielectric-dependent PBE0 edges for the vibrating glass. The channel is two mirrored halves, whose backs are capped with hydrogen and face each other across a gap.", "check_against_measurements": {"summary": "Barriers for holes were compared with 18 photoemission values from three groups, mostly of simple oxides on GaN. A change of insulator within one group's values was 0.63 eV off, against 1.03 eV for predicting no change, but among the metal oxides alone it was hardly better than predicting no change. Barriers for electrons failed the same check (1.6 eV off, no better than no change), and oxynitrides, the interface's own dipole and the other properties are unchecked.", "properties": {"barrier for holes": {"bar": "missed, with an error in a change of 0.63 eV, where 0.5 was allowed and predicting no change gives 1.03", "least_change_taken_as_resolved": "0.65 eV"}}, "failed": {"barrier for electrons": "an error in a change of 1.63 eV, against a bar of 0.50 and 1.60 for predicting no change"}}, "known_limit": "Against 12 measured cases on GaN and SiC, ten of this method's conduction edges were within about 0.8 eV, as often high as low. MgO's was about 3 eV too low, and that of an oxide of Al and Ti 1.5 eV too high. So a change in the barrier for electrons between insulators was no better than predicting none.", "caveats": ["By our own rule, a cell is partly crystallised if its cations' strongest Bragg peak is over half a perfect crystal's. Glassy ones have 0.15 to 0.4 of it, and some lie between.", "The hybrid's gaps of these glasses can miss those of real films by about 2 eV either way. Silica's is 9.9 eV against a measured 8.9 (Afanas'ev and Stesmans, 2000), and MgO's barriers on GaN are 2.3 eV for holes and 0.1 for electrons, against a measured 1.2 and 2.8 (Supardan and colleagues, 2019)."], "against_photoemission": "This very pair wasn't compared. In the check's TiO₂ on GaN, the insulator's conduction edge over the channel's valence edge is 0.53 eV above one group's measured value, and the barrier for holes is 0.34 eV above one group's measured value. This design may miss by another amount.", "quench_ps": 14.1, "partly_crystallised": false, "strongest_bragg_peak_of_the_cations": 0.294, "barriers_ev": {"electrons": 0.995, "holes": 0.684}, "r2scan_gap_at_one_k_point_ev": 1.994, "largest_force_left_ev_angstrom": 0.076, "structure_from_learned_potential": {"lattice_angstrom": [[9.567, 5.524, 0.0], [-9.567, 5.524, 0.0], [0.0, 0.0, 47.882]], "sites_fractional": [["Ga", 0.9947, 0.4962, 0.5862], ["Ga", 0.1636, 0.8338, 0.5858], ["Ga", 0.9974, 0.9961, 0.5854], ["Ga", 0.1597, 0.3288, 0.586], ["Ga", 0.3272, 0.6621, 0.5875], ["Ga", 0.329, 0.166, 0.585], ["Ga", 0.495, 0.4967, 0.5848], ["Ga", 0.6593, 0.8275, 0.5862], ["Ga", 0.4981, 0.9961, 0.5863], ["Ga", 0.6637, 0.3311, 0.5846], ["Ga", 0.8266, 0.6627, 0.5861], ["Ga", 0.8288, 0.1621, 0.5867], ["N", 0.1624, 0.6648, 0.5737], ["N", 0.3334, 0.9999, 0.5728], ["N", 0.1618, 0.1648, 0.5715], ["N", 0.3264, 0.4961, 0.5726], ["N", 0.4921, 0.8269, 0.5725], ["N", 0.4972, 0.3309, 0.5719], ["N", 0.6617, 0.6641, 0.572], ["N", 0.828, 0.995, 0.5731], ["N", 0.6643, 0.1636, 0.5725], ["N", 0.8317, 0.499, 0.5722], ["N", 0.9941, 0.828, 0.5725], ["N", 0.9939, 0.3294, 0.5726], ["Ga", 0.1665, 0.6664, 0.5324], ["Ga", 0.3339, 0.0002, 0.532], ["Ga", 0.1661, 0.1668, 0.5314], ["Ga", 0.3323, 0.4997, 0.532], ["Ga", 0.4988, 0.8321, 0.532], ["Ga", 0.4996, 0.3331, 0.5315], ["Ga", 0.6663, 0.6667, 0.5317], ["Ga", 0.8326, 0.9994, 0.5322], ["Ga", 0.6667, 0.1661, 0.5319], ["Ga", 0.8336, 0.5003, 0.5317], ["Ga", 0.999, 0.8325, 0.5319], ["Ga", 0.9992, 0.3326, 0.532], ["N", 0.0, 0.5, 0.5184], ["N", 0.1667, 0.8333, 0.5184], ["N", 0.0, 0.0, 0.5184], ["N", 0.1667, 0.3333, 0.5184], ["N", 0.3333, 0.6667, 0.5184], ["N", 0.3333, 0.1667, 0.5184], ["N", 0.5, 0.5, 0.5184], ["N", 0.6667, 0.8333, 0.5184], ["N", 0.5, 0.0, 0.5184], ["N", 0.6667, 0.3333, 0.5184], ["N", 0.8333, 0.6667, 0.5184], ["N", 0.8333, 0.1667, 0.5184], ["Ga", 0.0, 0.5, 0.4775], ["Ga", 0.1667, 0.8333, 0.4775], ["Ga", 0.0, 0.0, 0.4775], ["Ga", 0.1667, 0.3333, 0.4775], ["Ga", 0.3333, 0.6667, 0.4775], ["Ga", 0.3333, 0.1667, 0.4775], ["Ga", 0.5, 0.5, 0.4775], ["Ga", 0.6667, 0.8333, 0.4775], ["Ga", 0.5, 0.0, 0.4775], ["Ga", 0.6667, 0.3333, 0.4775], ["Ga", 0.8333, 0.6667, 0.4775], ["Ga", 0.8333, 0.1667, 0.4775], ["N", 0.1667, 0.6667, 0.4641], ["N", 0.3333, 1.0, 0.4641], ["N", 0.1667, 0.1667, 0.4641], ["N", 0.3333, 0.5, 0.4641], ["N", 0.5, 0.8333, 0.4641], ["N", 0.5, 0.3333, 0.4641], ["N", 0.6667, 0.6667, 0.4641], ["N", 0.8333, 1.0, 0.4641], ["N", 0.6667, 0.1667, 0.4641], ["N", 0.8333, 0.5, 0.4641], ["N", 0.0, 0.8333, 0.4641], ["N", 1.0, 0.3333, 0.4641], ["Ga", 0.1667, 0.6667, 0.4232], ["Ga", 0.3333, 1.0, 0.4232], ["Ga", 0.1667, 0.1667, 0.4232], ["Ga", 0.3333, 0.5, 0.4232], ["Ga", 0.5, 0.8333, 0.4232], ["Ga", 0.5, 0.3333, 0.4232], ["Ga", 0.6667, 0.6667, 0.4232], ["Ga", 0.8333, 1.0, 0.4232], ["Ga", 0.6667, 0.1667, 0.4232], ["Ga", 0.8333, 0.5, 0.4232], ["Ga", 0.0, 0.8333, 0.4232], ["Ga", 1.0, 0.3333, 0.4232], ["N", 0.0, 0.5, 0.4099], ["N", 0.1667, 0.8333, 0.4099], ["N", 0.0, 0.0, 0.4099], ["N", 0.1667, 0.3333, 0.4099], ["N", 0.3333, 0.6667, 0.4099], ["N", 0.3333, 0.1667, 0.4099], ["N", 0.5, 0.5, 0.4099], ["N", 0.6667, 0.8333, 0.4099], ["N", 0.5, 0.0, 0.4099], ["N", 0.6667, 0.3333, 0.4099], ["N", 0.8333, 0.6667, 0.4099], ["N", 0.8333, 0.1667, 0.4099], ["Ga", 0.0, 0.5, 0.369], ["Ga", 0.1667, 0.8333, 0.369], ["Ga", 0.0, 0.0, 0.369], ["Ga", 0.1667, 0.3333, 0.369], ["Ga", 0.3333, 0.6667, 0.369], ["Ga", 0.3333, 0.1667, 0.369], ["Ga", 0.5, 0.5, 0.369], ["Ga", 0.6667, 0.8333, 0.369], ["Ga", 0.5, 0.0, 0.369], ["Ga", 0.6667, 0.3333, 0.369], ["Ga", 0.8333, 0.6667, 0.369], ["Ga", 0.8333, 0.1667, 0.369], ["N", 0.1667, 0.6667, 0.3556], ["N", 0.3333, 1.0, 0.3556], ["N", 0.1667, 0.1667, 0.3556], ["N", 0.3333, 0.5, 0.3556], ["N", 0.5, 0.8333, 0.3556], ["N", 0.5, 0.3333, 0.3556], ["N", 0.6667, 0.6667, 0.3556], ["N", 0.8333, 1.0, 0.3556], ["N", 0.6667, 0.1667, 0.3556], ["N", 0.8333, 0.5, 0.3556], ["N", 0.0, 0.8333, 0.3556], ["N", 1.0, 0.3333, 0.3556], ["H", 0.3333, 1.0, 0.3343], ["H", 0.1667, 0.1667, 0.3343], ["H", 0.3333, 0.5, 0.3343], ["H", 0.5, 0.8333, 0.3343], ["H", 0.6667, 0.6667, 0.3343], ["H", 0.6667, 0.1667, 0.3343], ["H", 0.8333, 0.5, 0.3343], ["H", 0.0, 0.8333, 0.3343], ["H", 1.0, 0.3333, 0.3343], ["Ga", 0.0003, 0.4997, 0.0019], ["Ga", 0.1671, 0.8386, 0.9989], ["Ga", 0.9988, 0.9988, 0.999], ["Ga", 0.1708, 0.3366, 0.0005], ["Ga", 0.3349, 0.6686, 0.0], ["Ga", 0.3361, 0.1702, 0.0017], ["Ga", 0.498, 0.4999, 0.0009], ["Ga", 0.6657, 0.8394, 0.9996], ["Ga", 0.5001, 0.0017, 0.0022], ["Ga", 0.666, 0.338, 0.0002], ["Ga", 0.8365, 0.6689, 0.0005], ["Ga", 0.8382, 0.1704, 0.0004], ["N", 0.1669, 0.6705, 0.012], ["N", 0.3326, 0.001, 0.0143], ["N", 0.1657, 0.1651, 0.0128], ["N", 0.3356, 0.5047, 0.0141], ["N", 0.5003, 0.8351, 0.0143], ["N", 0.5019, 0.3357, 0.0148], ["N", 0.6679, 0.671, 0.0115], ["N", 0.8343, 0.0016, 0.0133], ["N", 0.6696, 0.1714, 0.0123], ["N", 0.8333, 0.5008, 0.014], ["N", 0.0015, 0.8356, 0.0135], ["N", 0.0023, 0.3355, 0.0144], ["Ga", 0.1672, 0.6679, 0.0538], ["Ga", 0.3327, 0.9997, 0.0546], ["Ga", 0.166, 0.1661, 0.054], ["Ga", 0.3336, 0.5006, 0.0545], ["Ga", 0.5002, 0.8331, 0.0546], ["Ga", 0.5005, 0.3335, 0.0549], ["Ga", 0.667, 0.6676, 0.0536], ["Ga", 0.8337, 0.0, 0.054], ["Ga", 0.6676, 0.1678, 0.054], ["Ga", 0.8331, 0.4999, 0.0546], ["Ga", 0.0008, 0.8341, 0.0541], ["Ga", 0.0004, 0.3334, 0.0547], ["N", 0.0, 0.5, 0.0676], ["N", 0.1667, 0.8333, 0.0676], ["N", 0.0, 0.0, 0.0676], ["N", 0.1667, 0.3333, 0.0676], ["N", 0.3333, 0.6667, 0.0676], ["N", 0.3333, 0.1667, 0.0676], ["N", 0.5, 0.5, 0.0676], ["N", 0.6667, 0.8333, 0.0676], ["N", 0.5, 0.0, 0.0676], ["N", 0.6667, 0.3333, 0.0676], ["N", 0.8333, 0.6667, 0.0676], ["N", 0.8333, 0.1667, 0.0676], ["Ga", 0.0, 0.5, 0.1085], ["Ga", 0.1667, 0.8333, 0.1085], ["Ga", 0.0, 0.0, 0.1085], ["Ga", 0.1667, 0.3333, 0.1085], ["Ga", 0.3333, 0.6667, 0.1085], ["Ga", 0.3333, 0.1667, 0.1085], ["Ga", 0.5, 0.5, 0.1085], ["Ga", 0.6667, 0.8333, 0.1085], ["Ga", 0.5, 0.0, 0.1085], ["Ga", 0.6667, 0.3333, 0.1085], ["Ga", 0.8333, 0.6667, 0.1085], ["Ga", 0.8333, 0.1667, 0.1085], ["N", 0.1667, 0.6667, 0.1219], ["N", 0.3333, 1.0, 0.1219], ["N", 0.1667, 0.1667, 0.1219], ["N", 0.3333, 0.5, 0.1219], ["N", 0.5, 0.8333, 0.1219], ["N", 0.5, 0.3333, 0.1219], ["N", 0.6667, 0.6667, 0.1219], ["N", 0.8333, 1.0, 0.1219], ["N", 0.6667, 0.1667, 0.1219], ["N", 0.8333, 0.5, 0.1219], ["N", 0.0, 0.8333, 0.1219], ["N", 1.0, 0.3333, 0.1219], ["Ga", 0.1667, 0.6667, 0.1627], ["Ga", 0.3333, 1.0, 0.1627], ["Ga", 0.1667, 0.1667, 0.1627], ["Ga", 0.3333, 0.5, 0.1627], ["Ga", 0.5, 0.8333, 0.1627], ["Ga", 0.5, 0.3333, 0.1627], ["Ga", 0.6667, 0.6667, 0.1627], ["Ga", 0.8333, 1.0, 0.1627], ["Ga", 0.6667, 0.1667, 0.1627], ["Ga", 0.8333, 0.5, 0.1627], ["Ga", 0.0, 0.8333, 0.1627], ["Ga", 1.0, 0.3333, 0.1627], ["N", 0.0, 0.5, 0.1761], ["N", 0.1667, 0.8333, 0.1761], ["N", 0.0, 0.0, 0.1761], ["N", 0.1667, 0.3333, 0.1761], ["N", 0.3333, 0.6667, 0.1761], ["N", 0.3333, 0.1667, 0.1761], ["N", 0.5, 0.5, 0.1761], ["N", 0.6667, 0.8333, 0.1761], ["N", 0.5, 0.0, 0.1761], ["N", 0.6667, 0.3333, 0.1761], ["N", 0.8333, 0.6667, 0.1761], ["N", 0.8333, 0.1667, 0.1761], ["Ga", 0.0, 0.5, 0.217], ["Ga", 0.1667, 0.8333, 0.217], ["Ga", 0.0, 0.0, 0.217], ["Ga", 0.1667, 0.3333, 0.217], ["Ga", 0.3333, 0.6667, 0.217], ["Ga", 0.3333, 0.1667, 0.217], ["Ga", 0.5, 0.5, 0.217], ["Ga", 0.6667, 0.8333, 0.217], ["Ga", 0.5, 0.0, 0.217], ["Ga", 0.6667, 0.3333, 0.217], ["Ga", 0.8333, 0.6667, 0.217], ["Ga", 0.8333, 0.1667, 0.217], ["N", 0.1667, 0.6667, 0.2303], ["N", 0.3333, 1.0, 0.2303], ["N", 0.1667, 0.1667, 0.2303], ["N", 0.3333, 0.5, 0.2303], ["N", 0.5, 0.8333, 0.2303], ["N", 0.5, 0.3333, 0.2303], ["N", 0.6667, 0.6667, 0.2303], ["N", 0.8333, 1.0, 0.2303], ["N", 0.6667, 0.1667, 0.2303], ["N", 0.8333, 0.5, 0.2303], ["N", 0.0, 0.8333, 0.2303], ["N", 1.0, 0.3333, 0.2303], ["H", 0.3333, 1.0, 0.2516], ["H", 0.1667, 0.1667, 0.2516], ["H", 0.3333, 0.5, 0.2516], ["H", 0.5, 0.8333, 0.2516], ["H", 0.6667, 0.6667, 0.2516], ["H", 0.6667, 0.1667, 0.2516], ["H", 0.8333, 0.5, 0.2516], ["H", 0.0, 0.8333, 0.2516], ["H", 1.0, 0.3333, 0.2516], ["O", 0.7692, 0.8005, 0.8078], ["Ti", 0.4932, 0.182, 0.676], ["O", 0.4431, 0.6203, 0.7146], ["O", 0.3583, 0.6969, 0.9619], ["O", 0.0905, 0.9419, 0.9077], ["Ti", 0.3472, 0.0132, 0.9448], ["O", 0.2635, 0.9606, 0.8665], ["Ti", 0.4264, 0.0417, 0.8875], ["O", 0.8492, 0.0063, 0.6679], ["O", 0.0339, 0.3503, 0.9099], ["Ti", 0.7997, 0.3315, 0.649], ["O", 0.5616, 0.4768, 0.9121], ["O", 0.8693, 0.173, 0.9621], ["O", 0.0373, 0.8685, 0.6736], ["Ti", 0.154, 0.2299, 0.7315], ["Ti", 0.5607, 0.8108, 0.7132], ["Ti", 0.98, 0.5737, 0.8156], ["O", 0.1772, 0.3501, 0.9633], ["O", 0.4243, 0.1584, 0.9149], ["Ti", 0.1073, 0.0038, 0.869], ["O", 0.9148, 0.2398, 0.8556], ["O", 0.5121, 0.7835, 0.807], ["O", 0.1534, 0.1707, 0.6646], ["Ti", 0.8556, 0.5041, 0.9431], ["O", 0.5055, 0.1935, 0.713], ["O", 0.1413, 0.3202, 0.6252], ["Ga", 0.8306, 0.0043, 0.9443], ["Ti", 0.4563, 0.483, 0.6981], ["Ti", 0.9755, 0.8263, 0.9337], ["O", 0.9699, 0.6562, 0.9163], ["Ti", 0.1405, 0.517, 0.6499], ["O", 0.1747, 0.8817, 0.96], ["O", 0.6031, 0.6102, 0.6684], ["O", 0.1981, 0.202, 0.7658], ["Ga", 0.9845, 0.1382, 0.6432], ["O", 0.3103, 0.6353, 0.6265], ["O", 0.9709, 0.3532, 0.6718], ["O", 0.676, 0.3433, 0.6229], ["O", 0.9753, 0.4172, 0.8048], ["O", 0.7857, 0.6346, 0.6236], ["O", 0.8781, 0.7256, 0.7102], ["O", 0.7381, 0.8587, 0.7135], ["O", 0.5356, 0.9623, 0.7159], ["O", 0.7237, 0.1316, 0.8125], ["O", 0.6326, 0.8157, 0.6245], ["O", 0.1112, 0.161, 0.8767], ["Ti", 0.6046, 0.1283, 0.7321], ["Ti", 0.8823, 0.5434, 0.8848], ["Ga", 0.2493, 0.9267, 0.8272], ["O", 0.4206, 0.9788, 0.814], ["O", 0.5357, 0.8232, 0.6713], ["O", 0.4842, 0.4901, 0.6231], ["Ti", 0.6396, 0.6625, 0.9003], ["O", 0.3071, 0.1785, 0.6228], ["Ga", 0.1099, 0.0869, 0.7948], ["O", 0.1272, 0.7514, 0.8155], ["O", 0.8745, 0.6622, 0.9629], ["O", 0.9909, 0.4748, 0.6252], ["O", 0.5308, 0.9889, 0.6238], ["O", 0.5252, 0.5281, 0.795], ["O", 0.7935, 0.4037, 0.9105], ["O", 0.0565, 0.9088, 0.7776], ["Ti", 0.6363, 0.4461, 0.7943], ["Ti", 0.5091, 0.3533, 0.9408], ["O", 0.0251, 0.0538, 0.7174], ["O", 0.4778, 0.9898, 0.9636], ["Ti", 0.5957, 0.713, 0.7858], ["O", 0.553, 0.8041, 0.7567], ["O", 0.9814, 0.1325, 0.8052], ["O", 0.846, 0.0556, 0.9083], ["O", 0.3296, 0.0399, 0.6677], ["Ga", 0.882, 0.7525, 0.7849], ["O", 0.1691, 0.8693, 0.6231], ["Ti", 0.4724, 0.8878, 0.7815], ["O", 0.6577, 0.8826, 0.9611], ["Ti", 0.9714, 0.2014, 0.8876], ["O", 0.7648, 0.5991, 0.873], ["O", 0.5613, 0.0673, 0.7676], ["O", 0.8102, 0.5945, 0.8143], ["Ti", 0.6457, 0.9719, 0.6471], ["O", 0.5755, 0.3011, 0.8168], ["O", 0.9375, 0.8711, 0.8568], ["Ga", 0.0271, 0.3356, 0.9471], ["O", 0.9572, 0.9576, 0.9606], ["O", 0.9278, 0.5289, 0.7165], ["O", 0.1489, 0.8071, 0.7238], ["O", 0.7717, 0.4534, 0.6681], ["O", 0.6562, 0.1642, 0.6656], ["Ti", 0.4834, 0.8213, 0.9397], ["O", 0.3224, 0.4823, 0.6656], ["Ti", 0.1325, 0.7964, 0.7617], ["Ti", 0.9052, 0.2309, 0.8175], ["O", 0.48, 0.4581, 0.9637], ["O", 0.9767, 0.4663, 0.9624], ["O", 0.2937, 0.8018, 0.7698], ["O", 0.8298, 0.1511, 0.6261], ["O", 0.1779, 0.0475, 0.8273], ["O", 0.9721, 0.6419, 0.7708], ["O", 0.1249, 0.6341, 0.6726], ["O", 0.6938, 0.4113, 0.7622], ["Ti", 0.658, 0.5088, 0.6461], ["O", 0.7385, 0.6745, 0.7599], ["O", 0.5652, 0.1209, 0.8646], ["O", 0.3718, 0.1748, 0.9635], ["O", 0.0164, 0.0087, 0.6234], ["O", 0.8026, 0.7772, 0.9193], ["O", 0.4022, 0.9106, 0.9155], ["Ti", 0.7756, 0.7298, 0.8442], ["O", 0.4699, 0.3361, 0.6664], ["O", 0.6727, 0.375, 0.9605], ["O", 0.0801, 0.3486, 0.7283], ["O", 0.3178, 0.3236, 0.7137], ["O", 0.9713, 0.5425, 0.8535], ["O", 0.6114, 0.4897, 0.7157], ["Ga", 0.5772, 0.1419, 0.8258], ["Ti", 0.1657, 0.9918, 0.646], ["Ti", 0.7668, 0.559, 0.7338], ["O", 0.5274, 0.7252, 0.9152], ["Ti", 0.0308, 0.7147, 0.696], ["O", 0.7918, 0.2339, 0.7241], ["Ti", 0.9039, 0.9179, 0.6953], ["Ti", 0.298, 0.3118, 0.6468], ["O", 0.6379, 0.7252, 0.8638], ["Ti", 0.9499, 0.3721, 0.7108], ["Ga", 0.4823, 0.6558, 0.646]]}, "structure_after_r2scan": {"lattice_angstrom": [[9.567, 5.524, 0.0], [-9.567, 5.524, 0.0], [0.0, 0.0, 47.882]], "sites_fractional": [["Ga", 0.9981, 0.498, 0.5859], ["Ga", 0.1672, 0.8359, 0.5859], ["Ga", 0.0012, 0.9982, 0.5856], ["Ga", 0.1637, 0.331, 0.5863], ["Ga", 0.3306, 0.6635, 0.5876], ["Ga", 0.3327, 0.1683, 0.5851], ["Ga", 0.4988, 0.4987, 0.5849], ["Ga", 0.6631, 0.8292, 0.5861], ["Ga", 0.5018, 0.9977, 0.5864], ["Ga", 0.6672, 0.3323, 0.5848], ["Ga", 0.8301, 0.6643, 0.5859], ["Ga", 0.8325, 0.1639, 0.5867], ["N", 0.1658, 0.6667, 0.5738], ["N", 0.3371, 0.0021, 0.5729], ["N", 0.1655, 0.167, 0.5717], ["N", 0.3301, 0.4979, 0.5728], ["N", 0.4953, 0.8284, 0.5727], ["N", 0.5011, 0.333, 0.5721], ["N", 0.665, 0.6658, 0.572], ["N", 0.8317, 0.9969, 0.5733], ["N", 0.6678, 0.1651, 0.5727], ["N", 0.8345, 0.5, 0.5722], ["N", 0.9977, 0.8302, 0.5726], ["N", 0.9977, 0.3311, 0.5728], ["Ga", 0.167, 0.6668, 0.5324], ["Ga", 0.3345, 0.0006, 0.5321], ["Ga", 0.1665, 0.1672, 0.5316], ["Ga", 0.3326, 0.4998, 0.5321], ["Ga", 0.4991, 0.8323, 0.5321], ["Ga", 0.5001, 0.3333, 0.5316], ["Ga", 0.6666, 0.6669, 0.5317], ["Ga", 0.8331, 0.9996, 0.5322], ["Ga", 0.667, 0.1663, 0.532], ["Ga", 0.8339, 0.5004, 0.5317], ["Ga", 0.9994, 0.8328, 0.5319], ["Ga", 0.9997, 0.3327, 0.532], ["N", 0.0, 0.5, 0.5184], ["N", 0.1667, 0.8333, 0.5184], ["N", 0.0, 0.0, 0.5184], ["N", 0.1667, 0.3333, 0.5184], ["N", 0.3333, 0.6667, 0.5184], ["N", 0.3333, 0.1667, 0.5184], ["N", 0.5, 0.5, 0.5184], ["N", 0.6667, 0.8333, 0.5184], ["N", 0.5, 0.0, 0.5184], ["N", 0.6667, 0.3333, 0.5184], ["N", 0.8333, 0.6667, 0.5184], ["N", 0.8333, 0.1667, 0.5184], ["Ga", 0.0, 0.5, 0.4775], ["Ga", 0.1667, 0.8333, 0.4775], ["Ga", 0.0, 0.0, 0.4775], ["Ga", 0.1667, 0.3333, 0.4775], ["Ga", 0.3333, 0.6667, 0.4775], ["Ga", 0.3333, 0.1667, 0.4775], ["Ga", 0.5, 0.5, 0.4775], ["Ga", 0.6667, 0.8333, 0.4775], ["Ga", 0.5, 0.0, 0.4775], ["Ga", 0.6667, 0.3333, 0.4775], ["Ga", 0.8333, 0.6667, 0.4775], ["Ga", 0.8333, 0.1667, 0.4775], ["N", 0.1667, 0.6667, 0.4641], ["N", 0.3333, 1.0, 0.4641], ["N", 0.1667, 0.1667, 0.4641], ["N", 0.3333, 0.5, 0.4641], ["N", 0.5, 0.8333, 0.4641], ["N", 0.5, 0.3333, 0.4641], ["N", 0.6667, 0.6667, 0.4641], ["N", 0.8333, 1.0, 0.4641], ["N", 0.6667, 0.1667, 0.4641], ["N", 0.8333, 0.5, 0.4641], ["N", 0.0, 0.8333, 0.4641], ["N", 1.0, 0.3333, 0.4641], ["Ga", 0.1667, 0.6667, 0.4232], ["Ga", 0.3333, 1.0, 0.4232], ["Ga", 0.1667, 0.1667, 0.4232], ["Ga", 0.3333, 0.5, 0.4232], ["Ga", 0.5, 0.8333, 0.4232], ["Ga", 0.5, 0.3333, 0.4232], ["Ga", 0.6667, 0.6667, 0.4232], ["Ga", 0.8333, 1.0, 0.4232], ["Ga", 0.6667, 0.1667, 0.4232], ["Ga", 0.8333, 0.5, 0.4232], ["Ga", 0.0, 0.8333, 0.4232], ["Ga", 1.0, 0.3333, 0.4232], ["N", 0.0, 0.5, 0.4099], ["N", 0.1667, 0.8333, 0.4099], ["N", 0.0, 0.0, 0.4099], ["N", 0.1667, 0.3333, 0.4099], ["N", 0.3333, 0.6667, 0.4099], ["N", 0.3333, 0.1667, 0.4099], ["N", 0.5, 0.5, 0.4099], ["N", 0.6667, 0.8333, 0.4099], ["N", 0.5, 0.0, 0.4099], ["N", 0.6667, 0.3333, 0.4099], ["N", 0.8333, 0.6667, 0.4099], ["N", 0.8333, 0.1667, 0.4099], ["Ga", 0.0, 0.5, 0.369], ["Ga", 0.1667, 0.8333, 0.369], ["Ga", 0.0, 0.0, 0.369], ["Ga", 0.1667, 0.3333, 0.369], ["Ga", 0.3333, 0.6667, 0.369], ["Ga", 0.3333, 0.1667, 0.369], ["Ga", 0.5, 0.5, 0.369], ["Ga", 0.6667, 0.8333, 0.369], ["Ga", 0.5, 0.0, 0.369], ["Ga", 0.6667, 0.3333, 0.369], ["Ga", 0.8333, 0.6667, 0.369], ["Ga", 0.8333, 0.1667, 0.369], ["N", 0.1667, 0.6667, 0.3556], ["N", 0.3333, 1.0, 0.3556], ["N", 0.1667, 0.1667, 0.3556], ["N", 0.3333, 0.5, 0.3556], ["N", 0.5, 0.8333, 0.3556], ["N", 0.5, 0.3333, 0.3556], ["N", 0.6667, 0.6667, 0.3556], ["N", 0.8333, 1.0, 0.3556], ["N", 0.6667, 0.1667, 0.3556], ["N", 0.8333, 0.5, 0.3556], ["N", 0.0, 0.8333, 0.3556], ["N", 1.0, 0.3333, 0.3556], ["H", 0.3333, 1.0, 0.3343], ["H", 0.1667, 0.1667, 0.3343], ["H", 0.3333, 0.5, 0.3343], ["H", 0.5, 0.8333, 0.3343], ["H", 0.6667, 0.6667, 0.3343], ["H", 0.6667, 0.1667, 0.3343], ["H", 0.8333, 0.5, 0.3343], ["H", 0.0, 0.8333, 0.3343], ["H", 1.0, 0.3333, 0.3343], ["Ga", 0.9999, 0.4984, 0.0015], ["Ga", 0.1669, 0.8376, 0.9993], ["Ga", 0.9999, 0.9989, 0.9991], ["Ga", 0.1707, 0.336, 0.0003], ["Ga", 0.3355, 0.6679, 0.9993], ["Ga", 0.336, 0.1688, 0.0009], ["Ga", 0.4969, 0.4978, 0.0004], ["Ga", 0.6661, 0.8392, 0.9995], ["Ga", 0.4982, 0.0003, 0.0013], ["Ga", 0.6666, 0.3375, 0.0002], ["Ga", 0.8372, 0.6691, 0.0001], ["Ga", 0.8379, 0.1683, 0.9999], ["N", 0.1674, 0.6692, 0.0118], ["N", 0.3322, 0.0004, 0.0143], ["N", 0.1669, 0.1653, 0.0127], ["N", 0.3357, 0.5043, 0.014], ["N", 0.5003, 0.8348, 0.0139], ["N", 0.5017, 0.3342, 0.0145], ["N", 0.6675, 0.6697, 0.0113], ["N", 0.8347, 0.0007, 0.0134], ["N", 0.6689, 0.1696, 0.0119], ["N", 0.834, 0.5009, 0.0139], ["N", 0.0015, 0.8352, 0.0137], ["N", 0.0013, 0.3341, 0.0143], ["Ga", 0.1673, 0.6676, 0.0537], ["Ga", 0.3328, 0.9999, 0.0545], ["Ga", 0.1664, 0.1661, 0.0538], ["Ga", 0.3336, 0.5007, 0.0543], ["Ga", 0.5001, 0.8332, 0.0543], ["Ga", 0.5002, 0.3333, 0.0547], ["Ga", 0.6668, 0.6673, 0.0534], ["Ga", 0.8337, 0.0, 0.054], ["Ga", 0.6673, 0.1674, 0.0537], ["Ga", 0.8332, 0.5, 0.0544], ["Ga", 0.0006, 0.834, 0.0541], ["Ga", 0.0002, 0.3332, 0.0545], ["N", 0.0, 0.5, 0.0676], ["N", 0.1667, 0.8333, 0.0676], ["N", 0.0, 0.0, 0.0676], ["N", 0.1667, 0.3333, 0.0676], ["N", 0.3333, 0.6667, 0.0676], ["N", 0.3333, 0.1667, 0.0676], ["N", 0.5, 0.5, 0.0676], ["N", 0.6667, 0.8333, 0.0676], ["N", 0.5, 0.0, 0.0676], ["N", 0.6667, 0.3333, 0.0676], ["N", 0.8333, 0.6667, 0.0676], ["N", 0.8333, 0.1667, 0.0676], ["Ga", 0.0, 0.5, 0.1085], ["Ga", 0.1667, 0.8333, 0.1085], ["Ga", 0.0, 0.0, 0.1085], ["Ga", 0.1667, 0.3333, 0.1085], ["Ga", 0.3333, 0.6667, 0.1085], ["Ga", 0.3333, 0.1667, 0.1085], ["Ga", 0.5, 0.5, 0.1085], ["Ga", 0.6667, 0.8333, 0.1085], ["Ga", 0.5, 0.0, 0.1085], ["Ga", 0.6667, 0.3333, 0.1085], ["Ga", 0.8333, 0.6667, 0.1085], ["Ga", 0.8333, 0.1667, 0.1085], ["N", 0.1667, 0.6667, 0.1219], ["N", 0.3333, 1.0, 0.1219], ["N", 0.1667, 0.1667, 0.1219], ["N", 0.3333, 0.5, 0.1219], ["N", 0.5, 0.8333, 0.1219], ["N", 0.5, 0.3333, 0.1219], ["N", 0.6667, 0.6667, 0.1219], ["N", 0.8333, 1.0, 0.1219], ["N", 0.6667, 0.1667, 0.1219], ["N", 0.8333, 0.5, 0.1219], ["N", 0.0, 0.8333, 0.1219], ["N", 1.0, 0.3333, 0.1219], ["Ga", 0.1667, 0.6667, 0.1627], ["Ga", 0.3333, 1.0, 0.1627], ["Ga", 0.1667, 0.1667, 0.1627], ["Ga", 0.3333, 0.5, 0.1627], ["Ga", 0.5, 0.8333, 0.1627], ["Ga", 0.5, 0.3333, 0.1627], ["Ga", 0.6667, 0.6667, 0.1627], ["Ga", 0.8333, 1.0, 0.1627], ["Ga", 0.6667, 0.1667, 0.1627], ["Ga", 0.8333, 0.5, 0.1627], ["Ga", 0.0, 0.8333, 0.1627], ["Ga", 1.0, 0.3333, 0.1627], ["N", 0.0, 0.5, 0.1761], ["N", 0.1667, 0.8333, 0.1761], ["N", 0.0, 0.0, 0.1761], ["N", 0.1667, 0.3333, 0.1761], ["N", 0.3333, 0.6667, 0.1761], ["N", 0.3333, 0.1667, 0.1761], ["N", 0.5, 0.5, 0.1761], ["N", 0.6667, 0.8333, 0.1761], ["N", 0.5, 0.0, 0.1761], ["N", 0.6667, 0.3333, 0.1761], ["N", 0.8333, 0.6667, 0.1761], ["N", 0.8333, 0.1667, 0.1761], ["Ga", 0.0, 0.5, 0.217], ["Ga", 0.1667, 0.8333, 0.217], ["Ga", 0.0, 0.0, 0.217], ["Ga", 0.1667, 0.3333, 0.217], ["Ga", 0.3333, 0.6667, 0.217], ["Ga", 0.3333, 0.1667, 0.217], ["Ga", 0.5, 0.5, 0.217], ["Ga", 0.6667, 0.8333, 0.217], ["Ga", 0.5, 0.0, 0.217], ["Ga", 0.6667, 0.3333, 0.217], ["Ga", 0.8333, 0.6667, 0.217], ["Ga", 0.8333, 0.1667, 0.217], ["N", 0.1667, 0.6667, 0.2303], ["N", 0.3333, 1.0, 0.2303], ["N", 0.1667, 0.1667, 0.2303], ["N", 0.3333, 0.5, 0.2303], ["N", 0.5, 0.8333, 0.2303], ["N", 0.5, 0.3333, 0.2303], ["N", 0.6667, 0.6667, 0.2303], ["N", 0.8333, 1.0, 0.2303], ["N", 0.6667, 0.1667, 0.2303], ["N", 0.8333, 0.5, 0.2303], ["N", 0.0, 0.8333, 0.2303], ["N", 1.0, 0.3333, 0.2303], ["H", 0.3333, 1.0, 0.2516], ["H", 0.1667, 0.1667, 0.2516], ["H", 0.3333, 0.5, 0.2516], ["H", 0.5, 0.8333, 0.2516], ["H", 0.6667, 0.6667, 0.2516], ["H", 0.6667, 0.1667, 0.2516], ["H", 0.8333, 0.5, 0.2516], ["H", 0.0, 0.8333, 0.2516], ["H", 1.0, 0.3333, 0.2516], ["O", 0.8115, 0.8273, 0.8093], ["Ti", 0.5062, 0.1886, 0.6763], ["O", 0.4595, 0.6289, 0.7152], ["O", 0.3613, 0.6954, 0.9612], ["O", 0.1369, 0.9549, 0.9115], ["Ti", 0.3412, 0.0124, 0.9429], ["O", 0.3032, 0.9862, 0.8675], ["Ti", 0.4643, 0.0627, 0.8883], ["O", 0.8641, 0.016, 0.6683], ["O", 0.0459, 0.3546, 0.9102], ["Ti", 0.8085, 0.3349, 0.6491], ["O", 0.5941, 0.4954, 0.9147], ["O", 0.87, 0.169, 0.9617], ["O", 0.054, 0.8831, 0.6741], ["Ti", 0.171, 0.2438, 0.7324], ["Ti", 0.5781, 0.819, 0.713], ["Ti", 0.0177, 0.5951, 0.8174], ["O", 0.1761, 0.3502, 0.9633], ["O", 0.4447, 0.1719, 0.915], ["Ti", 0.1414, 0.0181, 0.871], ["O", 0.9373, 0.2521, 0.8566], ["O", 0.5594, 0.8191, 0.8081], ["O", 0.1658, 0.1785, 0.6649], ["Ti", 0.8552, 0.506, 0.943], ["O", 0.5216, 0.2021, 0.7135], ["O", 0.1498, 0.3271, 0.6257], ["Ga", 0.8361, 0.9996, 0.9435], ["Ti", 0.4747, 0.4921, 0.6989], ["Ti", 0.0003, 0.8344, 0.9348], ["O", 0.9765, 0.663, 0.9166], ["Ti", 0.146, 0.5243, 0.6494], ["O", 0.1711, 0.8747, 0.9605], ["O", 0.6158, 0.6154, 0.6686], ["O", 0.2184, 0.2183, 0.7666], ["Ga", 0.9969, 0.147, 0.6433], ["O", 0.3163, 0.6386, 0.6267], ["O", 0.9853, 0.3621, 0.6716], ["O", 0.6832, 0.3441, 0.6231], ["O", 0.0244, 0.4438, 0.807], ["O", 0.7938, 0.6365, 0.6234], ["O", 0.898, 0.7402, 0.7102], ["O", 0.754, 0.8647, 0.7131], ["O", 0.5535, 0.9715, 0.7152], ["O", 0.7605, 0.1659, 0.8112], ["O", 0.6414, 0.8197, 0.6245], ["O", 0.1323, 0.1669, 0.8795], ["Ti", 0.6257, 0.138, 0.7308], ["Ti", 0.8917, 0.5505, 0.8849], ["Ga", 0.2855, 0.9492, 0.8282], ["O", 0.4562, 0.0057, 0.8143], ["O", 0.5484, 0.8276, 0.6715], ["O", 0.4927, 0.495, 0.6233], ["Ti", 0.6648, 0.6819, 0.9009], ["O", 0.3166, 0.1846, 0.623], ["Ga", 0.1383, 0.1036, 0.7963], ["O", 0.1655, 0.7676, 0.8209], ["O", 0.8768, 0.6657, 0.9627], ["O", 0.9974, 0.4806, 0.6251], ["O", 0.5401, 0.9932, 0.6238], ["O", 0.5658, 0.5611, 0.7973], ["O", 0.8044, 0.4079, 0.9103], ["O", 0.0936, 0.9281, 0.7792], ["Ti", 0.6713, 0.4721, 0.7964], ["Ti", 0.5165, 0.358, 0.9401], ["O", 0.0418, 0.0685, 0.7182], ["O", 0.4673, 0.9838, 0.9631], ["Ti", 0.6367, 0.743, 0.7866], ["O", 0.58, 0.8207, 0.7573], ["O", 0.0113, 0.1492, 0.8074], ["O", 0.8555, 0.06, 0.908], ["O", 0.3432, 0.0473, 0.6674], ["Ga", 0.9185, 0.7705, 0.7865], ["O", 0.1778, 0.8755, 0.6231], ["Ti", 0.5058, 0.9102, 0.7821], ["O", 0.6615, 0.8847, 0.9611], ["Ti", 0.9875, 0.2057, 0.8882], ["O", 0.7737, 0.6053, 0.8726], ["O", 0.5907, 0.085, 0.7668], ["O", 0.8459, 0.617, 0.8155], ["Ti", 0.6558, 0.9767, 0.6467], ["O", 0.606, 0.3256, 0.8187], ["O", 0.9745, 0.8765, 0.8601], ["Ga", 0.0249, 0.3332, 0.9471], ["O", 0.9677, 0.9631, 0.9606], ["O", 0.9459, 0.5457, 0.7173], ["O", 0.1724, 0.8231, 0.7239], ["O", 0.7801, 0.456, 0.6684], ["O", 0.6669, 0.1684, 0.6659], ["Ti", 0.4884, 0.8226, 0.9395], ["O", 0.3391, 0.4905, 0.6661], ["Ti", 0.1664, 0.8168, 0.7616], ["Ti", 0.941, 0.2547, 0.8186], ["O", 0.4738, 0.4521, 0.9635], ["O", 0.9748, 0.4649, 0.9622], ["O", 0.3237, 0.8197, 0.7712], ["O", 0.8375, 0.1552, 0.6262], ["O", 0.2064, 0.0641, 0.8291], ["O", 0.0129, 0.6634, 0.7739], ["O", 0.1323, 0.6427, 0.6724], ["O", 0.7282, 0.4391, 0.7642], ["Ti", 0.6679, 0.5125, 0.6462], ["O", 0.7773, 0.7029, 0.7608], ["O", 0.6042, 0.143, 0.8653], ["O", 0.3673, 0.1679, 0.9627], ["O", 0.0268, 0.0161, 0.6235], ["O", 0.8253, 0.7986, 0.9194], ["O", 0.4207, 0.9197, 0.9145], ["Ti", 0.8071, 0.7512, 0.8454], ["O", 0.4826, 0.3426, 0.6667], ["O", 0.6745, 0.3746, 0.9608], ["O", 0.0991, 0.3647, 0.7285], ["O", 0.3325, 0.3313, 0.7136], ["O", 0.9861, 0.5498, 0.8552], ["O", 0.6307, 0.5032, 0.7172], ["Ga", 0.613, 0.1675, 0.8266], ["Ti", 0.1806, 0.0024, 0.6455], ["Ti", 0.7895, 0.5769, 0.7344], ["O", 0.5421, 0.7321, 0.9151], ["Ti", 0.0505, 0.7311, 0.6962], ["O", 0.8122, 0.2474, 0.7223], ["Ti", 0.9237, 0.9326, 0.6954], ["Ti", 0.3109, 0.3207, 0.6476], ["O", 0.677, 0.7602, 0.8652], ["Ti", 0.9705, 0.3898, 0.7106], ["Ga", 0.4921, 0.6602, 0.6464]]}, "definitions": "The barrier for holes is the channel's valence edge less the insulator's, and that for electrons is the insulator's conduction edge less the channel's. By our own rule, the glass's valence edge passes over one filled level for every 20 anions, which in oxides usually puts it 0.2 to 0.7 eV under the highest, and with nitrogen can put it further. Its conduction edge passes over up to as many empty levels that are spread over fewer than ten atoms.", "run_times": ["r²SCAN and HSE06 on the channel's crystal (4 atoms): 11 s on 16 vCPUs (Intel Xeon).", "melt, quench and vibrations of the glass with PET-MAD, 6 runs (116 atoms): 2,723 to 2,980 s each on 4 vCPUs (AMD EPYC).", "r²SCAN relaxation of the glass in the DFT code, 6 runs (116 atoms): 163 to 1,344 s each on 16 vCPUs (AMD EPYC).", "levels of the glass in the DFT code, once with HSE06 and twice with dielectric-dependent PBE0, 6 runs (116 atoms): 419 to 991 s each on 16 vCPUs (AMD EPYC, Intel Xeon).", "melt and quench of the insulator on the channel with PET-MAD, 10 runs (293 atoms): 1,425 to 4,630 s each on 16 vCPUs (AMD EPYC).", "r²SCAN relaxation of the stack in the DFT code, 10 runs (383 atoms): 348 to 1,400 s each on 16 vCPUs (AMD EPYC, Intel Xeon)."]}